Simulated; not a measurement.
{"formula": "Ba2Bi2O7", "space_group": "Imma", "property": "point defect", "of": {"defect": "interstitial O"}, "method": {"name": "r²SCAN supercell at one k-point, searched from several starting structures in PBEsol, relaxed in VASP, given its energies by single points in our DFT code, corrected for its size, and set against HSE06's band edges", "program": "VASP 6.6.1 for the supercells' structures, with our DFT code for their energies, our DFT code for the band edges and the permittivity, and pydefect 0.10.1 for the correction", "known_error": "This sort of defect wasn't checked systematically, but donors' levels deeper than 0.1 eV were 0.4 eV from measured ones on average, and anion vacancies' 0.6 eV; formation energies were 0.5 eV off for Schottky and Frenkel pairs, nearly all in halides, and a like calculation of neutral oxygen vacancies was 0.8 eV off. All those tests but the oxygen vacancies' had VASP's energies for the supercells, and not our DFT code's. The cells weren't relaxed again in our DFT code, which would usually change the energies only slightly. A capture's relaxation and emission peak are more sensitive to that."}, "notes": ["Charges from +2 to −2 were calculated, in a supercell of 88 atoms whose images lie 11.4 Å apart. There, at one mean-value k-point, away from Γ, VASP relaxed 17 defect structures with PBEsol, and then, with r²SCAN, the best at each charge that the defect held. A relaxation stops, often at its first step in the second functional, once it is predicted to gain under 4 meV more in the first or 8 meV in the second, and that gain is counted. One that runs out of steps may have up to 50 meV left. The size correction (after Kumagai and Oba) uses a static permittivity of 16.5 to 19.4 by axis."], "caution": "Some of these results are doubtful; see the notes after them.", "structure": {"cell": {"a": 8.011, "b": 11.038, "c": 8.175}, "sites": [["Ba", "4a", 0, 0, 0], ["Ba", "4c", 0.25, 0.25, 0.25], ["Bi", "4b", 0, 0, 0.5], ["Bi", "4d", 0.25, 0.25, 0.75], ["O", "4e", 0, 0.25, 0.8512], ["O", "8h", 0, 0.0915, 0.2851], ["O", "16j", 0.204, 0.1192, 0.5673]], "relaxed_in": "r²SCAN", "starting_structure": "a guess, made by putting other elements into another crystal's structure, and relaxing or resizing it with learned potentials"}, "values": {"host_band_gap_eV": 1.43, "stable_charges": [2, 1, 0], "transition_levels": [{"charges": "+2/+1", "above_valence_band_eV": 0.18, "below_conduction_band_eV": 1.26}, {"charges": "+1/0", "above_valence_band_eV": 1.03, "below_conduction_band_eV": 0.41}], "formation_energy_with_fermi_level_at_valence_band_top_eV": {"+2": -0.58, "+1": -0.4, "0": 0.62}, "formation_energy_with_fermi_level_in_mid_gap_eV": 0.31, "growth_for_these_energies": {"chemical_potentials_from_elements_at_0_K_eV": {"O": -0.19}, "in_equilibrium_with": ["solid BaBiO₃ from the Materials Project"]}, "unpaired_electrons": {"+2": 0, "+1": 1, "0": 0}, "capture_of_a_carrier": {"charge_before": 0, "captures": "hole", "zero_phonon_line_eV": 1.03, "relaxation_energy_eV": null, "mean_phonon_energy_meV": null, "huang_rhys_factor": null, "classical_barrier_to_nonradiative_capture_eV": null, "emission_peak_if_radiative_eV": null, "emission_width_at_300_K_eV": null}}, "ground_state": {"method": "r²SCAN", "program": "our DFT code", "energy_above_hull_meV_per_atom": 0, "magnetic_order": "none"}, "notes_on_the_results": {"notes": ["Aligned by the mean electrostatic potential, HSE06's valence-band top lies 0.79 eV below r²SCAN's, and its conduction-band bottom 0.14 eV above r²SCAN's, whose gap is 0.50 eV with the supercell's settings. These values leave out spin–orbit coupling, which widens the ground state's gap by 0.03 eV. Unless it is said below, a deep level stays put while those edges move, so its depth changes by that edge's shift.", "The formation energies and levels are from single points in our DFT code with r²SCAN, at the same k-point, on the structures that VASP relaxed: the perfect cell's and the defect's at charges of +2, +1 and 0. The elements' energies are our DFT code's too, as the chemical potentials are. The structures, the spins, the orbitals that decide which states count and the relaxation that follows a capture are VASP's. So are r²SCAN's own gap and band edges above, and the energy by which the perfect crystal traps a carrier, which therefore compares only roughly with the energies here.", "At a charge of 0, it has 1 O at 1.47 Å. At a charge of +1, with one unpaired electron and 88% of the atoms' spin on two O, it has 1 O at 1.33 Å. At a charge of +2, it has 2 O at 1.45 to 1.47 Å, and 2 O atoms have moved 0.7 Å towards it.", "By these energies the crystal can't form from O₂ at 1000 K and 1 bar (−1.10 eV for O), so the growth that needs the least of that gas is taken, whether or not it is the best. From its element at 0 K, whatever else that would form, it costs 0.19 eV less.", "At a charge of 0 the defect can capture a hole from the valence-band top, which frees 1.03 eV. The energy that the atoms then give to phonons is uncertain, since before they move the captured carrier may lie partly in a band, so it isn't given, and nor is what follows from it. Any error in HSE06's gap passes into these energies. The hole is taken from its band's edge, though by this method it first traps itself in this crystal, by 0.20 eV, which would lower the zero-phonon line by as much.", "That near the valence-band top, and at so high a charge, (+2/+1) may not lie in the gap at all, given the error of the correction for the cell's size.", "With the Fermi level less than 0.40 eV above the valence-band top its energy is below zero, so it would form until it had pushed the Fermi level back.", "The level (+2/+1) lies inside r²SCAN's own valence band, and would leave the gap if it moved with that edge to HSE06's. By this method, the last hole at a charge of +2 is bound hardly more deeply, if at all, than one that traps itself in the perfect crystal, which gains 0.20 eV with its self-interaction avoided. So it may belong or pass to the host, and that charge may not be stable. Each charge's spin was chosen at a k-point that splits degenerate levels, and in PBEsol unless another came close there, so a higher one may be the true one. Only its likeliest places were calculated, so a lower one may have been missed. Only the nearest neighbours are listed, so longer bonds may be left out.", "The remaining notes are on the crystal's structure and ground state.", "At its size, the gap in r²SCAN is typically 20 to 40% too narrow, by our tests, and can be under half the real one."]}, "run_times": {"this_property": ["Our DFT code, r²SCAN single point (22 atoms, 3×3×3 k-mesh): 15 s on 4 vCPUs (AMD EPYC).", "Our DFT code, HSE06 single point with band energies (22 atoms, 48 k-points, bands at 3 k-points): 19 min on 16 vCPUs (AMD EPYC).", "Our DFT code, r²SCAN single point with band energies (22 atoms, 4×4×4 k-mesh, bands at 4 k-points): 18 s on 4 vCPUs (AMD EPYC).", "Our DFT code, r²SCAN DFPT Γ-point phonons, permittivity and Born charges with their ground state (22 atoms, 4×4×4 k-mesh, further k-points of its own for the field's response): 2.5 min on 16 vCPUs (AMD EPYC).", "pydefect, finite-size charge corrections, 16 runs: 2 to 3 s each on 4 vCPUs, summing to 45 s.", "Our DFT code, r²SCAN single point, 4 runs (1 k-point): from 76 s (88 atoms) to 3.5 min (89 atoms, spin-polarised, charged cell) on 4 vCPUs (Intel Xeon), summing to 7.5 min.", "Its runs, timed or not, include those on the perfect crystal, and any on an element, but not those behind its hull of competing phases."]}}